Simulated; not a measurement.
{"formula": "PrSF", "space_group": "P4/nmm", "property": "elastic stiffness", "method": {"name": "r²SCAN, from the stresses under strains of about 1% with the atoms relaxed, at 0 K", "program": "our DFT code", "known_error": "In our tests of r²SCAN on semiconductors and insulators without moments, the bulk modulus was typically 6% from the measured one (167 crystals), and the shear modulus 4%, mostly too high (57)."}, "notes": ["The constants are the independent ones, in Voigt's notation, with x along a and y in the plane of a and b.", "The first three moduli are a polycrystal's, as Hill's means of Reuss's and Voigt's bounds, and they give the sound speeds and the Debye temperature. The hydrostatic bulk modulus is a single crystal's, in the limit of zero pressure. The minimum conductivity is Cahill's estimate of what vibrations alone would carry in the same solid fully disordered, at high temperature, and isn't the crystal's.", "An elastically stable crystal can still have unstable vibrations.", "With 4f held in the core, any softening from those electrons' order or their response to a strain is left out. In our tests on 19 such crystals of trivalent lanthanides, eight of them elements, the bulk modulus was typically 4% from the measured one.", "The remaining notes are on the crystal's structure and ground state.", "Pr is calculated as trivalent, with its 4f electrons held in the core, so their moment and levels are left out. Its PAW file is pslibrary's, regenerated with an added f projector that was set by agreement with VASP.", "Pr's filled 4f level can really lie above the anions' bands, and narrow the gap greatly.", "The gap in r²SCAN is typically 20 to 30% too narrow, by our tests."], "structure": {"origin_choice": 2, "cell": {"a": 3.988, "c": 6.969}, "sites": [["Pr", "2c", 0.25, 0.25, 0.2285], ["S", "2c", 0.25, 0.25, 0.6495], ["F", "2a", 0.75, 0.25, 0]], "relaxed_in": "r²SCAN", "starting_structure": "a measured one from the Crystallography Open Database"}, "values": {"bulk_modulus_GPa": 105, "shear_modulus_GPa": 52.6, "young_modulus_GPa": 135, "poisson_ratio": 0.28, "elastically_stable": true, "elastic_constants_GPa": {"C11": 175, "C12": 67.2, "C13": 76.6, "C33": 151, "C44": 53.2, "C66": 66.2}, "density_g_per_cm3": 5.75, "hydrostatic_bulk_modulus_GPa": 105, "bulk_modulus_bounds_GPa": [105, 105], "shear_modulus_bounds_GPa": [51.9, 53.3], "universal_anisotropy_index": 0.14, "bulk_over_shear_modulus": 1.99, "young_moduli_along_x_y_z_GPa": [131, 131, 103], "linear_compressibilities_along_x_y_z_per_TPa": [2.99, 2.99, 3.57], "longitudinal_sound_speed_km_per_s": 5.51, "transverse_sound_speed_km_per_s": 3.02, "mean_sound_speed_km_per_s": 3.37, "debye_temperature_K": 380, "minimum_lattice_thermal_conductivity_W_per_m_K": 0.92}, "measured": ["Measured: density 5.9 g/cm³ (tetragonal PbFCl type, X-ray density).", "Measured: density 5.68 g/cm³ (tetragonal PbFCl type, 298 K, directly measured, not X-ray)."], "ground_state": {"method": "r²SCAN", "program": "our DFT code", "energy_above_hull_meV_per_atom": 0, "magnetic_order_without_4f_moments": "none"}, "run_times": {"this_property": ["Our DFT code, r²SCAN relaxation in a fixed cell for the elastic constants, 4 runs (6 atoms, 150 k-points, 4 steps): 11 to 14 s each on 4 vCPUs (AMD EPYC), summing to 53 s."]}}